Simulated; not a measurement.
{"formula": "Y4Mo4O11", "space_group": "Pbam", "property": "band gap", "method": {"name": "HSE06, without phonons or spin–orbit coupling", "program": "dft", "known_error": "In our one test on a magnet of a 4d or 5d metal HSE06's gap was about 2 eV wider than the measured one, and in 44 magnetic insulators of 3d metals it missed by 0.7 eV on average."}, "notes": ["Those differ slightly, which adds to the error of any difference between the runs, and can by itself fail a check.", "HSE06's band edges were sought on its k-mesh, at points where the ground state's bands lie at or near their edges, and where its own levels pointed to a narrower gap. So a place that symmetry doesn't fix is usually taken from those bands, and is only rough.", "An atomic sphere holds only a third to three quarters of a 4d or 5d ion's spin.", "Coordinates of k are in the reciprocal axes of the conventional cell.", "The remaining notes are on the crystal's structure and ground state.", "The gap in r²SCAN+U may be too narrow, but a U on Mo or W can also open a gap in a crystal that is really a metal.", "r²SCAN+U can choose the wrong magnetic order, or give one to a crystal that really has none."], "caution": "Some of these results are doubtful; see the notes after them.", "structure": {"cell": {"a": 10.779, "b": 16.025, "c": 5.792}, "sites": [["Y", "4g", 0.0804, 0.0977, 0], ["Y", "4g", 0.1785, 0.7752, 0], ["Y", "4h", 0.1015, 0.2356, 0.5], ["Y", "4h", 0.1112, 0.9207, 0.5], ["Mo", "4g", 0.0995, 0.4276, 0], ["Mo", "4h", 0.0946, 0.4329, 0.5], ["Mo", "8i", 0.1374, 0.5879, 0.2528], ["O", "4e", 0, 0, 0.2524], ["O", "4g", 0.0469, 0.6589, 0], ["O", "4g", 0.2364, 0.5205, 0], ["O", "4h", 0.0407, 0.6579, 0.5], ["O", "4h", 0.2377, 0.5198, 0.5], ["O", "8i", 0.0349, 0.8269, 0.251], ["O", "8i", 0.1946, 0.3593, 0.2585], ["O", "8i", 0.2271, 0.1748, 0.2375]], "relaxed_in": "r²SCAN+U (U = 2.7 eV on Mo)", "starting_structure": "a measured one from the Crystallography Open Database"}, "values": {"band_gap_eV": 1.02, "gap_type": "indirect, but nearly direct", "valence_top_at": "zone-boundary point k = (0.5, 0, 0)", "conduction_bottom_at": "near k = (0.38, 0, 0.14)", "least_direct_gap_eV": 1.03, "least_direct_gap_at": "Γ", "sizes_of_the_largest_moments_within_atomic_spheres_μB": {"Mo": 0.96}}, "ground_state": {"method": "r²SCAN+U", "program": "dft", "energy_above_hull_meV_per_atom": 107, "band_gap_eV": 1.47, "magnetic_order": "antiferromagnetic"}, "notes_on_the_results": {"notes": ["At their nearest, the two edges' k-points lie 0.17 Å⁻¹ apart.", "HSE06 can hold up moments and open a false gap in a compound of a 4d or 5d metal that is really a metal, as many ruthenates and molybdates are.", "The remaining notes are on the crystal's structure and ground state.", "The lowest calculated mixture of competing phases rests on the fitted energy of Mo, with which that metal's compounds are usually off by 0.1 eV for each of its atoms, and seldom by over 0.3. Alloys and other metal-rich compounds of Mo are left out in r²SCAN+U, and one of them might lower the mixture.", "In its magnetic order, a distortion shifts atoms by up to 0.03 Å, which is averaged out in the structure that is given.", "A U works against bonds between atoms of Mo or W, and favours moments in their place: in our tests with r²SCAN, it removed the pairs of MoO₂'s measured structure, and took the real La₂Mo₂O₇ from 9 to 67 meV per atom above the hull. Here such atoms have moments and lie near enough to bond, so those moments, the structure and any gap may be false, and the crystal may seem more stable than it is."]}, "run_times": {"this_property": ["HSE06 single point with band energies (76 atoms, 6 k-points, bands at 2 k-points, spin-polarised): 4.8 min on 32 vCPUs (AMD EPYC).", "PBEsol+U single point, 2 runs (76 atoms, 4 k-points, spin-polarised): 58 to 65 s each on 4 vCPUs (AMD EPYC).", "PBEsol+U search for the lowest filling of the orbitals (76 atoms, 4 k-points, spin-polarised, light settings): 2.9 min on 4 vCPUs (AMD EPYC).", "HSE06 single point with band energies (76 atoms, 6 k-points, bands at 2 k-points, spin-polarised): 27 min on 32 vCPUs (AMD EPYC).", "Together these used 17 vCPU-hours."]}}